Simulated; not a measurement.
{"formula": "Sc2PdIn", "space_group": "P4/mmm", "property": "orbital make-up of the electronic states", "method": {"name": "r²SCAN, with Löwdin's projections of the states", "program": "our DFT code", "known_error": "In our tests on 61 crystals, our DFT code and VASP agreed within 0.05 eV on a centre and 1 point on a share nine times in ten, but another choice of orbitals often changes a share by 10 to 60% of itself, and typically moves a centre by 0.1 eV, or by 0.3 for an early metal's d and 0.7 for a metal's p."}, "notes": ["Our DFT code projects the states on free atoms' orbitals, made orthogonal by Löwdin's method, and our own script averages over energy, so counts and shares are approximate.", "A shell's centre is the mean energy of the middle 80% of its filled states, over all its element's atoms, and its marks are the means around their 10% and 90% points. Its count includes its share of the bonds, so a formally empty shell has one too.", "Energies are from the Fermi level, and states are counted down to −12 eV, or −17 for Sc 3d, In 5s and In 5p. A shell may have gaps between its marks, so its centre is a mean and needn't be a level. Weight in a distant band can pull a mark far out, and the centre too.", "Densities of states are of both spins, and are converged to about 5%, except beside narrow peaks and in dips. Those at the Fermi level are averaged over about 0.1 eV, so beside a steep edge they take in its tail.", "The rest of the states lies in shells that aren't named, such as most elements' outer s, or in no orbital, as between the atoms. Most metals' empty p shells aren't projected on, so their neighbours' counts and shares take in part of that weight.", "The d shell of Sc is wide enough to take in part of the neighbours' states, so its weight in the filled states and at the Fermi level can be too high.", "These states are calculated without spin–orbit coupling, which would split In 5p."], "values": {"filled_shells": {"Sc 3d": {"electrons_per_atom": 1.8, "centre_eV": -2.08, "lower_mark_eV": -4.6, "upper_mark_eV": -0.3}, "Pd 4d": {"electrons_per_atom": 9.3, "centre_eV": -3.71, "lower_mark_eV": -4.4, "upper_mark_eV": -2.6}, "In 5s": {"electrons_per_atom": 1.2, "centre_eV": -5.91, "lower_mark_eV": -8.0, "upper_mark_eV": -2.6}, "In 5p": {"electrons_per_atom": 2.5, "centre_eV": -2.54, "lower_mark_eV": -6.0, "upper_mark_eV": -0.6}}, "states_at_the_fermi_level_per_eV_per_atom": 0.6, "mean_states_per_eV_per_atom_in_ranges_from_the_fermi_level": {"−1.5 to 0 eV": 0.53, "−0.3 to 0 eV": 0.48, "0 to 0.3 eV": 0.67, "0 to 1.5 eV": 1.19}, "shares_at_the_fermi_level_percent": {"Sc 3d": 63, "In 5p": 15, "Pd 4d": 9, "In 5s": 1, "the rest": 12}, "states_at_the_fermi_level_per_eV_per_atom_of_its_element": {"Sc 3d": 0.76, "Pd 4d": 0.22, "In 5s": 0.032, "In 5p": 0.36}}, "structure": {"cell": {"a": 3.337, "c": 7.254}, "sites": [["Sc", "2g", 0, 0, 0.2205], ["Pd", "1c", 0.5, 0.5, 0], ["In", "1d", 0.5, 0.5, 0.5]], "relaxed_in": "r²SCAN", "starting_structure": "a calculated one from the Alexandria database"}, "ground_state": {"method": "r²SCAN", "program": "our DFT code", "energy_above_hull_meV_per_atom": 29, "magnetic_order": "none"}, "notes_on_the_results": {"notes": ["Within 1.5 eV of the Fermi level the density of states, per eV and atom and averaged over about 0.1 eV, is highest (2.39) at +1.40 eV. Within 1.5 eV of the Fermi level it is lowest (0.44) at −0.20 eV."]}, "run_times": {"this_property": ["Our DFT code, r²SCAN single point with density of states (4 atoms, 605 k-points, 3,600-point k-mesh for the density of states): 21 s on 4 vCPUs (AMD EPYC)."]}}